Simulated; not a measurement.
{"formula": "C22H18Cl2N2Pd", "space_group": "P-1", "property": "effective masses", "method": {"name": "r²SCAN+rVV10 without spin–orbit coupling or phonons, as the bare bands' conductivity masses, averaged over each edge's carriers at 300 K", "program": "The DFT code and BoltzTraP2 26.3.1"}, "notes": ["A carrier's mass is the harmonic mean over directions.", "The distance to the next band is the least at one k-point, among the states within 0.1 eV of the edge.", "A density-of-states mass gives the effective density of states at 300 K, and can lie under the conductivity mass where a band isn't parabolic.", "Values are capped at 50 mₑ. A heavier mass is only rough, and the interpolation's noise can make it far too light.", "Coordinates of k are in the reciprocal axes of the conventional cell.", "The remaining notes are on the crystal's structure and ground state.", "In a crystal of molecules, the gap in r²SCAN+rVV10 was typically 35 to 45% narrower than by G₀W₀ in our tests."], "caution": "Some of these results are doubtful; see the notes after them.", "values": {"electron_mass_mₑ": 28, "electron_masses_by_direction_mₑ": {"at 12° from the normal to the ac plane": 14, "at 14° from a": 37, "at 14° from the normal to the ab plane": "over 50"}, "electron_density_of_states_mass_mₑ": 14, "effective_density_of_conduction_states_at_300_K_per_cm3": 1.4e+21, "conduction_bottom_at": "near k = (−0.25, 0.38, 0.31)", "distance_to_the_next_conduction_band_eV": 0.17, "hole_mass_mₑ": 19, "hole_masses_by_direction_mₑ": {"at 15° from [1−11]": 10, "at 12° from b": 27, "at 27° from [10−1]": 39}, "hole_density_of_states_mass_mₑ": 13, "effective_density_of_valence_states_at_300_K_per_cm3": 1.2e+21, "valence_top_at": "zone-boundary point k = (0.5, 0, −0.5)", "distance_to_the_next_valence_band_eV": 0.0}, "structure": {"cell": {"a": 6.888, "b": 7.898, "c": 9.614, "alpha": 77.65, "beta": 88.48, "gamma": 68.79}, "sites": [["N", "2i", 0.1531, 0.7226, 0.0226], ["H", "2i", 0.0651, 0.7571, 0.8127], ["H", "2i", 0.1699, 0.4808, 0.4147], ["H", "2i", 0.1706, 0.6167, 0.6218], ["H", "2i", 0.2145, 0.4136, 0.8169], ["H", "2i", 0.2608, 0.8989, 0.5972], ["H", "2i", 0.3671, 0.8974, 0.1557], ["H", "2i", 0.3714, 0.0314, 0.3644], ["H", "2i", 0.3959, 0.196, 0.0411], ["H", "2i", 0.4215, 0.3249, 0.2518], ["Pd", "1a", 0, 0, 0], ["C", "2i", 0.144, 0.6543, 0.9074], ["C", "2i", 0.2136, 0.6018, 0.4034], ["C", "2i", 0.2134, 0.6792, 0.52], ["C", "2i", 0.2273, 0.4663, 0.91], ["C", "2i", 0.2497, 0.6064, 0.1458], ["C", "2i", 0.2618, 0.6837, 0.2701], ["C", "2i", 0.2658, 0.8361, 0.5065], ["C", "2i", 0.3262, 0.3442, 0.0358], ["C", "2i", 0.32, 0.8383, 0.2573], ["C", "2i", 0.3233, 0.9129, 0.3752], ["C", "2i", 0.3382, 0.4151, 0.1536], ["Cl", "2i", 0.2343, 0.0513, 0.8333]], "relaxed_in": "r²SCAN+rVV10", "starting_structure": "a measured one from the Crystallography Open Database"}, "ground_state": {"method": "r²SCAN+rVV10", "program": "dft", "energy_above_hull_meV_per_atom": 206, "magnetic_order": "none"}, "notes_on_the_results": {"notes": ["Electrons, whose edge lies at a point near k = (−0.25, 0.38, 0.31): 13.7 mₑ at 12° from the normal to the ac plane, 36.8 at 14° from a and 140 at 14° from the normal to the ab plane, with a harmonic mean of 27.9. Their density-of-states mass, with all bands and valleys, is 14.4 mₑ. At the edge's own wavevector, the next band lies 0.36 eV higher. Among the states within 0.1 eV of the edge, that vertical distance falls to about 0.17 eV.", "HSE06 puts the conduction bottom at zone-boundary point k = (0.5, 0, −0.5), so the electrons' masses may differ from these."], "on_the_method": {"known_error": "We have no test on crystals of molecules or on bands as narrow as its electrons' and holes', whose masses depend strongly on the functional, and whose real carriers often hop as small polarons."}}, "run_times": {"this_property": ["r²SCAN+rVV10 single point with band energies, 5 runs (45 atoms, 24 k-points): from 9 s (bands at 61 k-points) to 1.9 min (bands at 320 k-points) on 16 vCPUs, summing to 3.3 min.", "BoltzTraP2, band interpolation and Boltzmann transport (45 atoms, 7 bands, 273 irreducible k-points): 4 s on 4 vCPUs (Intel Xeon).", "Together these used 53 vCPU-minutes."]}}